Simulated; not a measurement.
{"formula": "CrNi2B4", "space_group": "Immm", "property": "magnetocrystalline anisotropy and orbital moments", "method": {"name": "r²SCAN with spin–orbit coupling, in the projected form, by second variation, summed by tetrahedra", "program": "dft", "known_error": "On 20 ferromagnetic metals in our tests, given their measured structures and orders, it had the measured easy direction for 16 and the anisotropy constant within a factor of two for 10, but another order can reverse its sign. r²SCAN has no unique form for spins that can tilt. On 60 random magnets with small cells, in the DFT code but with smearing, older PAW data and coarser k-meshes, the spin–orbit part in its multicollinear form, which we trust less, differed from the projected form's by a median of 21%, and had the other sign for 6. In the projected form, second variation came within 10% of self-consistent runs for 56 of the 58 of those that had both."}, "notes": ["The anisotropy is for 0 K, and includes the dipolar energy. We haven't tested the orbital moments against measurements.", "The remaining notes are on the crystal's structure and ground state.", "r²SCAN puts the magnetic metals Cr, Fe and Co too low in energy beside many of their compounds, so one that has been made can seem unstable, most of all where that element is among its competing phases.", "r²SCAN can give a metal moments that are too large, or that the real one lacks, and can choose the wrong order."], "structure": {"cell": {"a": 2.99, "b": 2.946, "c": 12.463}, "sites": [["Cr", "2a", 0, 0, 0], ["Ni", "4j", 0.5, 0, 0.3109], ["B", "4i", 0, 0, 0.4308], ["B", "4j", 0.5, 0, 0.1437]], "relaxed_in": "r²SCAN", "starting_structure": "a calculated one, made by putting other elements into a structure from the Materials Project or the Crystallography Open Database and relaxing it with the learned potential PET-OMat"}, "values": {"anisotropy_constant_MJ_per_m3": 0.39, "anisotropy_energy_meV_per_magnetic_atom": 0.13, "easy_axis": "[1 0.05 0]", "hard_axis": "[−0.05 1 0]", "direction_is_clear_of_the_k_point_error": true, "orbital_moments_μB": {"spins along [1 0.05 0]": {"Cr": -0.02}, "spins along c": {"Cr": -0.018}}}, "ground_state": {"method": "r²SCAN", "program": "dft", "energy_above_hull_meV_per_atom": 11, "magnetic_order": "antiferromagnetic"}, "notes_on_the_results": {"notes": ["In the calculated order, spins are opposed in all of the Cr–Cr pairs at 2.95 Å and in all at 2.99 Å. The real crystal's pattern can be another.", "Spin–orbit coupling is added to the collinear state by second variation. In r²SCAN the spin moments within atomic spheres are Cr ±1.76 μB.", "The easiest direction is [1 0.05 0]. Spins along c cost 0.134 meV per magnetic atom more, and along [−0.05 1 0], the hardest, 0.183. The barrier between the first two is K = 0.392 MJ/m³, to within about 0.030 from the k-points and how they are summed. The order has less symmetry than the crystal, and this is for the domain whose spins are reversed by the shortest step along [1 −1 1] and kept by that along [111].", "In meV per magnetic atom, the energy along c less that along [1 0.05 0] is made of +0.126 from spin–orbit coupling in second variation with smearing, +0.021 from removing the smearing and −0.013 from the dipolar fields between the atoms (without a sample's shape). Half the change in each element's spin–orbit energy is Cr −0.027, Ni +0.158, B +0.000. That splits what two elements cause together equally between them, and would add up to the first part if second order were exact.", "Orbital moments are means over a site's atoms, projected on orthogonalised (Löwdin) atomic orbitals, in second variation, and positive where parallel to the atom's spin.", "The dipolar part is summed over the spin density of the run without spin–orbit coupling. It leaves out each atom's field on itself, taking an atom to be all the points that lie nearest to it. With touching spheres as the atoms, it would be −0.014 meV per magnetic atom, in place of −0.013.", "In its projected form, r²SCAN sees the spin density only along the direction that is being tested, so a tilt of the spins away from that direction has no exchange field.", "The finest k-mesh has 2,592 points. The directions' energies are summed on it by tetrahedra, which have no smearing but converge more slowly with the k-mesh. The density, the spin and orbital moments and the elements' shares have a Gaussian smearing of 0.1 eV. The PAW data and the cutoff, of 528 eV, are the defaults of the DFT code."]}, "run_times": {"this_property": ["r²SCAN single point (14 atoms, 324 k-points, spin-polarised): 44 s on 4 vCPUs (Intel Xeon).", "NumPy and SciPy, dipolar sum over the spin density: 8 s on 4 vCPUs (Intel Xeon).", "r²SCAN single point with force-theorem magnetic anisotropy, continued from the converged state (14 atoms, 324 k-points, 2,592-point k-mesh for the non-self-consistent bands, spin-polarised): 7.2 min on 4 vCPUs (Intel Xeon).", "Together these used 32 vCPU-minutes."]}}